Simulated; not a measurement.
{"formula": "Na3Cr(AsO4)(CO3)", "space_group": "P2_1/m", "property": "altermagnetism and spin splitting", "method": {"name": "r²SCAN+U (U = 1 eV on Cr)", "program": "dft", "known_error": "Its classing of a given order agreed with a second analysis for all 137 antiferromagnets in our tests, so it is as sure as the calculated order and structure."}, "notes": ["In the calculated order, spins are opposed in all of the Cr–Cr pairs at 5.03 Å and in none at 5.17 Å. The real crystal's pattern can be another.", "The remaining notes are on the crystal's structure and ground state.", "In our tests on oxides, the gap in r²SCAN with a U missed measured ones by 0.5 eV on average, and was about as often too wide as too narrow.", "r²SCAN+U can choose the wrong magnetic order, or give one to a crystal that really has none."], "values": {"is_altermagnet": false, "largest_spin_moment_within_a_sphere_μB": 3.13}, "structure": {"cell": {"a": 5.232, "b": 6.712, "c": 9.21, "beta": 91.75}, "sites": [["Na", "2e", 0.2057, 0.25, 0.0869], ["Na", "4f", 0.2514, 0.4994, 0.745], ["Cr", "2e", 0.7716, 0.25, 0.6529], ["C", "2e", 0.7071, 0.25, 0.951], ["As", "2e", 0.3163, 0.25, 0.4196], ["O", "2e", 0.1869, 0.25, 0.5831], ["O", "2e", 0.4809, 0.25, 0.8948], ["O", "2e", 0.6417, 0.25, 0.4406], ["O", "2e", 0.7466, 0.25, 0.0895], ["O", "2e", 0.9045, 0.25, 0.868], ["O", "4f", 0.233, 0.0527, 0.3128]], "relaxed_in": "r²SCAN+U (U = 1 eV on Cr)", "starting_structure": "a calculated one from the Materials Project"}, "ground_state": {"method": "r²SCAN+U", "program": "dft", "energy_above_hull_meV_per_atom": 76, "magnetic_order": "antiferromagnetic"}, "notes_on_the_results": {"notes": ["It isn't an altermagnet, since a translation takes one spin's atoms to the other's, which makes the two spins' bands the same at every k-point. None of the orders that were searched is one."]}}